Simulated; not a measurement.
{"formula": "Li3Sc3USe8", "space_group": "R-3m", "property": "band gap", "method": {"name": "HSE06, without phonons or spin–orbit coupling", "program": "dft", "known_error": "We have no test on such magnets, and in our tests on four magnetic dioxides of actinides HSE06 missed the measured gap by 0.3 eV on average."}, "notes": ["Whether the gap is direct is judged in the zone of the magnetic cell, which is twice as large as the crystal's primitive cell and folds its bands.", "Spin–orbit coupling, which is left out, splits a partly filled f shell, and may change this gap markedly.", "The remaining notes are on the crystal's structure and ground state.", "A partly filled 5f shell has several states in r²SCAN, and a calculation can end in one that is up to 0.1 eV per atom above the lowest, with another gap and another ranking of the magnetic orders.", "The ground state's moments on uranium are the spins alone, without the orbital moments that spin–orbit coupling brings. The real moments on uranium, and their order, may be quite different, or they may vanish.", "r²SCAN puts the filled 5f levels of uranium too high and the empty ones too low, so the real gap may be much wider than r²SCAN's.", "r²SCAN can choose the wrong magnetic order, or give one to a crystal that really has none."], "caution": "The crystal's structure or ground state is in some doubt; see the notes after the results.", "structure": {"cell": {"a": 7.846, "c": 19.266}, "sites": [["Li", "9d", 0.5, 0, 0.5], ["Sc", "9e", 0.5, 0, 0], ["U", "3a", 0, 0, 0], ["Se", "6c", 0, 0, 0.2533], ["Se", "18h", 0.1607, 0.8393, 0.5857]], "relaxed_in": "r²SCAN", "starting_structure": "a calculated one from the Alexandria database"}, "values": {"band_gap_eV": 1.83, "gap_type": "direct", "least_direct_gap_eV": 1.83, "band_gap_with_spin_orbit_eV": null}, "ground_state": {"method": "r²SCAN", "program": "dft", "energy_above_hull_meV_per_atom": 29, "band_gap_eV": 0.25, "band_gap_with_spin_orbit_eV": 0.2, "magnetic_order": "antiferromagnetic", "kind_of_order_is_decided_in_this_method": false}, "notes_on_the_results": {"notes": ["HSE06 with spin–orbit coupling isn't set up here for magnets. The change that the coupling makes in r²SCAN would leave a gap of 1.78 eV, but what it does to this partly filled shell there needn't hold in HSE06.", "The remaining notes are on the crystal's structure and ground state.", "The magnetic order is undecided, since the lowest states are too close to rank with confidence.", "A distortion to a lower symmetry strains the crystal by up to 0.3%, which is averaged out in the structure that is given.", "The ground state's band edges weren't searched for again with spin–orbit coupling, so its gap with that may be too wide."]}, "run_times": {"this_property": ["HSE06 single point with band energies, 2 runs (30 atoms, 15 k-points, bands at 5 k-points, spin-polarised): 35 to 92 min each on 32 vCPUs (Intel Xeon).", "PBEsol+U single point, 2 runs (30 atoms, 4 k-points, spin-polarised): 28 s to 5.6 min each on 4 vCPUs (Intel Xeon).", "PBEsol+U search for the lowest filling of the orbitals (30 atoms, 4 k-points, spin-polarised, light settings): 7.0 min on 4 vCPUs (Intel Xeon).", "Together these used 69 vCPU-hours."]}}